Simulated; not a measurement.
{"material": "P4/mbm Hf₃Si₂(100) on Pm-3m Sr₃SnO(100)", "family": "joints between two conductors", "design": {"substrate": "Sr3SnO", "film": "Hf3Si2", "fit": 1}, "method": "One abrupt interface between two stoichiometric slabs in vacuum, at 0 K, with the film strained to the substrate. Indices are on the axes of each space group's standard setting. Each crystal was relaxed beforehand in r²SCAN+rVV10 in VASP. The learned potential PET-MAD ranked its faces and endings, and with D3 chose the arrangement, and but for magnetic metals and some other magnets set the film's thinning and inner displacements and each slab's far face, which DFT holds as they are. r²SCAN+rVV10 in our DFT code (PAW, 480 eV, dipole correction) relaxed up to 6 Å on each side of the interface, and the same atoms of each slab alone, for up to three pairs of endings. The values are those of the pair with the highest work of separation less the cost of its two cuts, which is the potential's less what the bare slabs gain in DFT.", "check_against_measurements": {"summary": "The works were compared with published values for 30 pairs. The 6 pairs of solid elements, whose values rest on estimated surface energies, were 0.27 J/m² off (root mean square), but the 24 of a metal on a carbide, nitride or boride, mostly measured as liquid drops and then raised by 28% (the median by which the solid metals' calculated surface energies exceed their liquids' measured surface tensions), were 1.3 J/m² too high on average, and their differences hardly beat predicting none (1.15 against 1.26 J/m²). The work functions of 41 faces, nearly all of elements, were 0.31 eV off, and 0.11 eV too low on average. Works between other compounds, and the distance, are unchecked. About a fifth of the library was added after this comparison: most of its magnets, ordered alloys and semimetals, every crystal of over 24 atoms, and those with Pr, Nd or a noble gas.", "properties": {"work of separation": {"bar": "missed, with an error in a change of 1.18 J/m², against a bar of 0.45 and 1.44 for predicting no change", "least_change_taken_as_resolved": "1.45 J/m²"}, "contact potential": {"bar": "missed, with an error in a change of 0.41 eV, against a bar of 0.30 and 0.82 for predicting no change", "least_change_taken_as_resolved": "0.45 eV"}}}, "warnings": ["Nothing tests how far the two crystals would react in time, or whether this interface could be grown. Other faces, endings or oxygen contents can give very different values."], "caution": "Some of these results are doubtful; see the notes after them.", "substrate": {"formula": "Sr3SnO", "space_group": "Pm-3m", "lattice_lengths_A": [5.131, 5.131, 5.131], "face": "(100)", "cells_in_the_ending": 1, "outer_planes_before_relaxing": "SrSn, Sr₂O at 2.6 Å", "on_the_relaxed_bare_face": "each element's outermost atom lies at a depth of 0.0 Å for Sr, 0.4 Å for Sn and 2.7 Å for O", "bare_work_function_eV": 3.41}, "film": {"formula": "Hf3Si2", "space_group": "P4/mbm", "lattice_lengths_A": [6.986, 6.986, 3.644], "face": "(100)", "cells_in_the_ending": 1, "outer_planes_before_relaxing": "Hf, Si at 0.9 Å, Hf at 1.2 Å, Hf at 2.3 Å", "on_the_relaxed_bare_face": "each element's outermost atom lies at a depth of 0.0 Å for Hf and 0.8 Å for Si", "note": "The lattice lengths are the unstrained crystal's, and the bare levels the strained film's.", "bare_work_function_eV": 3.44}, "fit": "2 cells of Hf₃Si₂(100) on 2 of Sr₃SnO(100), with [001] along [011], in 52.7 Å² and 70 atoms; the film is strained by +3.9% and −0.4% in the plane and −0.4% along its normal", "values": {"work_of_separation_J_per_m2": 2.15, "shortest_distance_across_A": 2.99, "contact_potential_eV": 0.03}, "standard_errors": {}, "definitions": {"work_of_separation_J_per_m2": "The energy to part the interface into two relaxed slabs, with the film still strained.", "shortest_distance_across_A": "The shortest distance between an atom of the substrate and one of the film.", "contact_potential_eV": "The film's work function less the substrate's, on the bare faces that join."}, "search": ["the learned potential PET-MAD, with D3's dispersion, relaxed 48 placings of 6 pairs of endings, and has a work of separation of 2.31 J/m² for this one", "Sr₃SnO ends, before relaxing and in one cell of its face, in SrSn, Sr₂O at 2.6 Å", "Hf₃Si₂ ends, before relaxing and in one cell of its face, in Hf, Si at 0.9 Å, Hf at 1.2 Å, Hf at 2.3 Å"], "other_endings": ["in the same DFT with Sr₃SnO ending in Sr₂O, SrSn at 2.6 Å, which ranks 0.16 J/m² behind: contact potential +0.48 eV and work of separation 2.00 J/m², with a bare work function of 2.96 eV for Sr₃SnO and Hf–O nearest across (its joined cell's furthest atom, of Sr, moved 0.42 Å)", "in the same DFT with Hf₃Si₂ ending in Hf, Si at 0.3 Å, Hf at 1.2 Å, Si at 2.1 Å, which ranks 0.38 J/m² behind: contact potential +0.55 eV and work of separation 1.92 J/m², with a bare work function of 3.97 eV for Hf₃Si₂ and Si–Sn nearest across (its joined cell's furthest atom, of Sr, moved 0.45 Å)"], "bonding": "shortest distance across 2.99 Å (Hf–Sn, the film's atom first); contacts within 1.17 times their covalent radii and 0.7 Å of both atoms' shortest: Hf–Sn 9.5 per nm² at 2.99–3.09 Å, Hf–Sr 9.5 per nm² at 3.22–3.55 Å, Si–Sr 3.8 per nm² at 3.26 Å", "structure": {"cell_A": [[5.131, 5.131, 0.0], [-5.131, 5.131, 0.0], [0.0, 0.0, 40.96]], "symbols": "Sr Sr O Sr Sn Sr Sr O Sr Sn Sr Sr O Sr Sn Sr Sr O Sr Sn Sr Sr O Sr Sn Sr Sr O Sr Sn Si Hf Hf Si Hf Si Hf Hf Si Hf Si Hf Hf Si Hf Si Hf Hf Si Hf Si Hf Hf Si Hf Si Hf Hf Si Hf Si Hf Hf Si Hf Si Hf Hf Si Hf", "substrate_atoms": 30, "positions_from_the_learned_potential_A": [[-0.01, 2.56, 6.62], [-2.57, 5.12, 6.61], [-2.57, 7.69, 6.79], [-2.57, 7.69, 9.22], [5.13, 5.13, 9.11], [0.0, 2.57, 11.79], [-2.57, 5.13, 11.79], [2.57, 2.57, 11.79], [2.57, 2.57, 14.36], [0.0, 0.0, 14.36], [0.02, 2.53, 16.78], [-2.53, 5.14, 17.04], [2.51, 2.63, 16.91], [2.12, 3.01, 19.67], [-5.01, 5.01, 19.24], [-0.01, 7.69, 6.62], [2.56, 5.12, 6.61], [2.56, 7.69, 6.79], [2.56, 7.69, 9.22], [-0.0, 5.13, 9.11], [0.0, 7.7, 11.79], [2.57, 5.13, 11.79], [-2.57, 2.57, 11.79], [-2.57, 2.57, 14.36], [0.0, 5.13, 14.36], [-0.01, 7.67, 17.03], [2.61, 5.13, 16.79], [-2.5, 2.51, 16.95], [-2.23, 2.23, 19.58], [-0.36, 5.5, 19.64], [-0.77, 3.35, 34.35], [-0.71, 0.72, 33.95], [-3.14, 3.16, 33.06], [-3.4, 5.99, 32.75], [-0.21, 2.79, 31.77], [-2.13, 4.71, 30.99], [-4.92, 4.94, 30.63], [-2.38, 2.39, 29.55], [0.43, 2.15, 29.23], [-2.76, 5.34, 28.36], [-0.83, 3.4, 27.49], [-0.6, 0.61, 27.15], [-3.16, 3.18, 26.09], [-3.37, 5.99, 25.75], [-0.16, 2.8, 24.9], [-2.07, 4.76, 24.0], [-4.9, 4.91, 23.75], [-2.38, 2.39, 22.87], [0.36, 2.1, 22.29], [-2.93, 5.19, 21.39], [1.8, 5.91, 34.35], [1.86, 3.29, 33.95], [-0.57, 5.72, 33.06], [-0.84, 8.55, 32.75], [2.36, 5.35, 31.77], [0.43, 7.28, 30.99], [-2.36, 7.51, 30.63], [0.19, 4.96, 29.55], [3.0, 4.72, 29.23], [-0.2, 7.91, 28.36], [1.74, 5.97, 27.49], [1.97, 3.17, 27.15], [-0.6, 5.75, 26.12], [-0.85, 8.52, 25.75], [2.34, 5.31, 24.9], [0.38, 7.21, 24.0], [-2.38, 7.52, 23.59], [0.28, 4.86, 22.57], [3.05, 4.79, 22.29], [-0.05, 8.08, 21.39]], "relaxed_positions_A": [[-0.01, 2.56, 6.62], [-2.57, 5.12, 6.61], [-2.57, 7.69, 6.79], [-2.57, 7.69, 9.22], [5.13, 5.13, 9.11], [0.0, 2.57, 11.79], [-2.57, 5.13, 11.79], [2.57, 2.57, 11.79], [2.57, 2.57, 14.36], [0.0, 0.0, 14.36], [0.02, 2.53, 16.78], [-2.53, 5.14, 17.03], [2.51, 2.63, 16.87], [2.1, 3.04, 19.72], [-4.97, 4.98, 19.3], [-0.01, 7.69, 6.62], [2.56, 5.12, 6.61], [2.56, 7.69, 6.79], [2.56, 7.69, 9.22], [-0.0, 5.13, 9.11], [0.0, 7.7, 11.79], [2.57, 5.13, 11.79], [-2.57, 2.57, 11.79], [-2.57, 2.57, 14.36], [0.0, 5.13, 14.36], [-0.0, 7.67, 17.03], [2.61, 5.12, 16.78], [-2.5, 2.5, 16.92], [-2.19, 2.2, 19.63], [-0.37, 5.5, 19.62], [-0.79, 3.37, 34.4], [-0.73, 0.75, 34.0], [-3.17, 3.18, 33.11], [-3.43, 6.01, 32.8], [-0.23, 2.81, 31.82], [-2.16, 4.74, 31.04], [-4.95, 4.96, 30.68], [-2.41, 2.42, 29.6], [0.41, 2.18, 29.28], [-2.79, 5.37, 28.41], [-0.86, 3.43, 27.54], [-0.62, 0.63, 27.2], [-3.19, 3.2, 26.1], [-3.42, 6.01, 25.77], [-0.21, 2.82, 24.94], [-2.1, 4.76, 24.02], [-4.91, 4.91, 23.74], [-2.37, 2.37, 22.84], [0.34, 2.11, 22.3], [-2.86, 5.2, 21.41], [1.77, 5.94, 34.4], [1.83, 3.31, 34.0], [-0.6, 5.75, 33.11], [-0.87, 8.57, 32.8], [2.33, 5.37, 31.82], [0.41, 7.3, 31.04], [-2.39, 7.53, 30.68], [0.16, 4.98, 29.6], [2.97, 4.74, 29.28], [-0.22, 7.93, 28.41], [1.71, 5.99, 27.54], [1.94, 3.2, 27.2], [-0.62, 5.76, 26.13], [-0.87, 8.55, 25.77], [2.32, 5.35, 24.94], [0.38, 7.24, 24.02], [-2.41, 7.55, 23.6], [0.27, 4.87, 22.57], [3.03, 4.8, 22.3], [-0.07, 8.0, 21.41]], "largest_force_eV_per_A": 0.039}, "notes_on_the_results": {"warnings": ["Sr₃SnO has few states at its Fermi level, which its faces, strain or doping can therefore move, and it's calculated without spin–orbit coupling."]}, "run_times": ["structure search with the learned potential PET-MAD and D3 (70 atoms): 124 s on 16 vCPUs (AMD EPYC).", "r²SCAN+rVV10 relaxation of a slab in our DFT code, 4 runs (30 to 70 atoms): 71 to 569 s each on 16 vCPUs (AMD EPYC, Intel Xeon).", "r²SCAN+rVV10 single point of a slab in our DFT code, 2 runs (70 atoms): 1,184 to 1,584 s each on 60 vCPUs (Intel Xeon).", "r²SCAN+rVV10 single point of a slab in our DFT code, 2 runs (30 atoms): 203 to 254 s each on 16 vCPUs (AMD EPYC).", "r²SCAN+rVV10 relaxation of a slab in our DFT code, 3 runs (40 to 70 atoms): 54 to 147 s each on 16 vCPUs (AMD EPYC, Intel Xeon).", "r²SCAN+rVV10 single point of a slab in our DFT code, 2 runs (40 atoms): 123 to 163 s each on 16 vCPUs (AMD EPYC).", "r²SCAN+rVV10 single point of a slab in our DFT code (70 atoms): 191 s on 60 vCPUs (AMD EPYC)."]}